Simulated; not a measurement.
{"formula": "MgZnGe", "space_group": "P4/nmm", "property": "electric field gradients and quadrupole couplings", "method": {"name": "r²SCAN", "program": "dft", "known_error": "In our tests on 74 crystals, 83 quadrupole couplings of various elements lay typically 10% from the measured ones, and within 25% four times in five, though small ones can be far off."}, "notes": ["The gradients are for atoms at rest. Vzz is the tensor's principal value of largest size. A coupling is the size of eQVzz/h, for the isotope's tabulated quadrupole moment Q (Stone, IAEA, INDC(NDS)-0833, 2021)."], "caution": "Some of these results are doubtful; see the notes after them.", "structure": {"origin_choice": 2, "cell": {"a": 4.037, "c": 6.603}, "sites": [["Mg", "2c", 0.25, 0.25, 0.3411], ["Zn", "2a", 0.75, 0.25, 0], ["Ge", "2c", 0.25, 0.25, 0.7498]], "relaxed_in": "r²SCAN", "starting_structure": "a calculated one from the Alexandria database"}, "values": {"sites": {"Mg": {"Vzz_1e21_V_per_m2": -0.44, "asymmetry": 0.0, "isotope": "25Mg", "quadrupole_coupling_size_MHz": 2.11, "highest_NQR_line_MHz": 0.634}, "Zn": {"Vzz_1e21_V_per_m2": -1.29, "asymmetry": 0.0, "Vzz_axis": "along c", "isotope": "67Zn", "quadrupole_coupling_size_MHz": 3.82, "highest_NQR_line_MHz": 1.14}, "Ge": {"Vzz_1e21_V_per_m2": null}}}, "ground_state": {"method": "r²SCAN", "program": "dft", "energy_above_hull_meV_per_atom": 61, "magnetic_order": "none"}, "notes_on_the_results": {"notes": ["In 10²¹ V/m², Vzz comes out as −0.3 (asymmetry 0.00) at Ge. That isn't given as a value, since it changes much with the k-points.", "At Mg, a coarser mesh of k-points may change the gradient by up to a quarter, or by 0.04 × 10²¹ V/m² where it is small.", "The remaining notes are on the crystal's structure and ground state.", "Another structure of this formula, one from Alexandria in space group Pnma, lies 25 meV per atom below the crystal."]}, "run_times": {"this_property": ["r²SCAN single point with electric field gradients (6 atoms, 3,600 k-points): 10 s on 16 vCPUs (Intel Xeon).", "r²SCAN single point with electric field gradients (6 atoms, 1,690 k-points): 18 s on 4 vCPUs (Intel Xeon).", "Together these used 3.9 vCPU-minutes."]}}